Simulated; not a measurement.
{"formula": "TaNiRhPd", "space_group": "Pmmm", "property": "orbital make-up of the electronic states", "method": {"name": "r²SCAN, with Löwdin's projections of the states", "program": "our DFT code", "known_error": "In our tests on 61 crystals, our DFT code and VASP agreed within 0.05 eV on a centre and 1 point on a share nine times in ten, but another choice of orbitals often changes a share by 10 to 60% of itself, and typically moves a centre by 0.1 eV, or by 0.3 for an early metal's d and 0.7 for a metal's p."}, "notes": ["Our DFT code projects the states on free atoms' orbitals, made orthogonal by Löwdin's method, and our own script averages over energy, so counts and shares are approximate.", "A shell's centre is the mean energy of the middle 80% of its filled states, over all its element's atoms, and its marks are the means around their 10% and 90% points. Its count includes its share of the bonds, so a formally empty shell has one too.", "Energies are from the Fermi level, and states are counted down to −12 eV, or −17 for Ta 5d. A shell may have gaps between its marks, so its centre is a mean and needn't be a level. Weight in a distant band can pull a mark far out, and the centre too.", "Densities of states are of both spins, and are converged to about 5%, except beside narrow peaks and in dips. Those at the Fermi level are averaged over about 0.1 eV, so beside a steep edge they take in its tail.", "The rest of the states lies in shells that aren't named, such as most elements' outer s, or in no orbital, as between the atoms. Most metals' empty p shells aren't projected on, so their neighbours' counts and shares take in part of that weight.", "These states are calculated without spin–orbit coupling, which would split Ta 5d."], "values": {"filled_shells": {"Ta 5d": {"electrons_per_atom": 3.8, "centre_eV": -4.05, "lower_mark_eV": -6.2, "upper_mark_eV": -1.7}, "Ni 3d": {"electrons_per_atom": 8.8, "centre_eV": -2.29, "lower_mark_eV": -4.2, "upper_mark_eV": -1.1}, "Rh 4d": {"electrons_per_atom": 8.3, "centre_eV": -3.65, "lower_mark_eV": -5.9, "upper_mark_eV": -1.5}, "Pd 4d": {"electrons_per_atom": 9.2, "centre_eV": -4.48, "lower_mark_eV": -6.1, "upper_mark_eV": -2.1}}, "states_at_the_fermi_level_per_eV_per_atom": 0.14, "mean_states_per_eV_per_atom_in_ranges_from_the_fermi_level": {"−1.5 to 0 eV": 0.56, "−0.3 to 0 eV": 0.088, "0 to 0.3 eV": 0.52, "0 to 1.5 eV": 1.13}, "shares_at_the_fermi_level_percent": {"Ta 5d": 45, "Ni 3d": 16, "Rh 4d": 11, "Pd 4d": 8, "the rest": 20}, "states_at_the_fermi_level_per_eV_per_atom_of_its_element": {"Ta 5d": 0.25, "Ni 3d": 0.09, "Rh 4d": 0.06, "Pd 4d": 0.045}}, "structure": {"cell": {"a": 3.741, "b": 3.761, "c": 3.961}, "sites": [["Ta", "1a", 0, 0, 0], ["Ni", "1d", 0.5, 0, 0.5], ["Rh", "1f", 0.5, 0.5, 0], ["Pd", "1g", 0, 0.5, 0.5]], "relaxed_in": "r²SCAN", "starting_structure": "a calculated one from the Alexandria database"}, "ground_state": {"method": "r²SCAN", "program": "our DFT code", "energy_above_hull_meV_per_atom": 38, "magnetic_order": "none"}, "notes_on_the_results": {"notes": ["Within 1.5 eV of the Fermi level the density of states, per eV and atom and averaged over about 0.1 eV, is highest (1.48) at +0.55 eV. Within 1.5 eV of the Fermi level it is lowest (0.075) at −0.25 eV."]}, "run_times": {"this_property": ["Our DFT code, r²SCAN single point with density of states (4 atoms, 900 k-points, 5,508-point k-mesh for the density of states): 46 s on 4 vCPUs (AMD EPYC)."]}}